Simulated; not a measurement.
{"formula": "Nb2MoO8", "space_group": "P1", "property": "second-order optical susceptibility", "method": {"name": "r²SCAN perturbation theory to third order, for the electrons at low frequency with the ions held", "program": "Our DFT code, with our own scripts for the figures over directions", "known_error": "In our tests on 17 crystals with gaps over 1.5 eV in r²SCAN, a main entry was typically 15% from the one measured with infrared light and at worst 3 times it, in NaNO₂, and small entries were far rougher."}, "notes": ["The response has local fields but no excitons, and keeps r²SCAN's own gap, which is about 2.4 eV on its k-mesh, though a mesh can miss the band edges.", "d is half of χ⁽²⁾, in Voigt's notation with x along a, y along b and z normal to both. Symmetry, and Kleinman's at low frequency, gives the entries that aren't listed, and all change sign in the inverted crystal.", "A powder's d is Kurtz and Perry's root mean square over orientations, which ignores phase matching. The largest d is a size, without its sign.", "The remaining notes are on the crystal's structure and ground state.", "The gap in r²SCAN is typically 20 to 30% too narrow, by our tests."], "structure": {"cell": {"a": 3.855, "b": 3.982, "c": 10.274, "alpha": 89.59, "beta": 79.19, "gamma": 89.85}, "sites": [["Nb", "1a", 0, 0, 0], ["Nb", "1a", 0.3686, 0.1323, 0.2625], ["Mo", "1a", 0.2764, 0.1532, 0.6317], ["O", "1a", 0.1059, 0.0658, 0.8135], ["O", "1a", 0.238, 0.5828, 0.6315], ["O", "1a", 0.2877, 0.0742, 0.4492], ["O", "1a", 0.3681, 0.5784, 0.2603], ["O", "1a", 0.4761, 0.0607, 0.0486], ["O", "1a", 0.7226, 0.0939, 0.6315], ["O", "1a", 0.8936, 0.072, 0.2135], ["O", "1a", 0.9983, 0.5542, 0.0014]], "relaxed_in": "r²SCAN", "starting_structure": "a calculated one from the Alexandria database"}, "values": {"powder_d_pm_per_V": 6.68, "largest_d_with_pump_and_harmonic_polarised_alike_pm_per_V": 9.65, "light_polarised_for_that_d": "at θ = 90° from z and φ = −174° from x", "d_pm_per_V": {"d11": -9.51, "d22": -6.26, "d23": -3.92, "d13": -3.44, "d33": -2.37, "d16": -0.93, "d32": 0.44, "d14": 0.13, "d12": -0.06, "d31": -0.03}, "refractive_indices_for_light_polarised": {"at θ = 83° from z and φ = 56° from x": 2.124, "at θ = 84° from z and φ = 147° from x": 2.186, "at θ = 9° from z and φ = −81° from x": 2.31}, "miller_ratio_pm_per_V": 0.115}, "ground_state": {"method": "r²SCAN", "program": "our DFT code", "energy_above_hull_meV_per_atom": 14, "magnetic_order": "none"}, "repeats": [{"of": "the static χ⁽²⁾", "report": ["Static χ⁽²⁾: ABINIT reaches it only in the LDA, so both programs were run in that, on the same structure. ABINIT, with norm-conserving potentials, gives a powder's d of 7.94 pm/V, and our DFT code 8.00. With their difference added, in proportion, to the tensor in r²SCAN, the powder's d is 6.63 pm/V, and the largest with pump and harmonic polarised alike 9.57.", "The repeat adds ABINIT's difference from our DFT code, which is known only in the LDA. So it tests neither our DFT code's nonlinear response in any other functional, nor our own scripts, which work out the figures for both codes."], "run_times": {"this_calculation": ["Our DFT code, LDA DFPT Raman tensors and χ⁽²⁾ with their ground state (11 atoms, 108 k-points, 400-point k-mesh for the density and further k-points of its own for the field's response): 2.4 min on 16 vCPUs (AMD EPYC)."]}}], "notes_on_the_results": {"notes": ["Miller's ratio is the powder's d over the cube of the mean linear susceptibility. The run bounds its own numerical error at 0.02 pm/V in an entry of d."]}, "run_times": {"this_property": ["Our DFT code, r²SCAN DFPT Raman tensors and χ⁽²⁾ with their ground state (11 atoms, 108 k-points, further k-points of its own for the field's response): 2.0 min on 16 vCPUs (AMD EPYC)."]}}